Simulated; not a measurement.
{"formula": "Ba2AuSb2", "space_group": "C2/m", "property": "Mössbauer parameters", "of": {"nucleus": "197Au"}, "method": {"name": "r²SCAN+rVV10", "program": "dft", "known_error": "Those of linear gold(I) were 11 to 38% too small, and those of square-planar gold(III) up to 1.9 mm/s off, most of all where the measured one is near zero."}, "notes": ["Spin–orbit coupling is left out, which can move the gradients at and beside Au and Sb. In our tests it moved some heavy elements' by next to nothing, and Bi's in Bi₂Se₃ by over half.", "The line was fitted to shifts from −1.47 to +2.45 mm/s, so one outside that range may be further off."], "values": {"sites": {"Au": {"isomer_shift_mm_per_s": null, "quadrupole_splitting_mm_per_s": 4.18, "Vzz_1e21_V_per_m2": 39.0, "asymmetry": 0.27, "Vzz_axis": "at 86° to its shortest bond (to Sb)"}}}, "structure": {"cell": {"a": 12.523, "b": 4.759, "c": 12.289, "beta": 111.08}, "sites": [["Ba", "4i", 0.0771, 0, 0.4012], ["Ba", "4i", 0.308, 0, 0.8537], ["Au", "4i", 0.4236, 0, 0.1838], ["Sb", "4i", 0.0544, 0, 0.9151], ["Sb", "4i", 0.3392, 0, 0.3603]], "relaxed_in": "r²SCAN+rVV10", "starting_structure": "a calculated one from the Alexandria database"}, "ground_state": {"method": "r²SCAN+rVV10", "program": "dft", "energy_above_hull_meV_per_atom": 52, "magnetic_order": "none"}, "notes_on_the_results": {"notes": ["The parameters are for atoms at rest. Velocities are for the γ ray of 77.3 keV. The splitting has the sign of eQVzz, for the ground level's tabulated quadrupole moment Q of +547 mb (Stone, IAEA, INDC(NDS)-0833, 2021).", "At Au the isomer shift comes out as +2.86 mm/s.", "By Löwdin's projections in the DFT code, Au's d orbitals hold 9.69 electrons, and dxy + dx²−y² − (dxz + dyz)/2 − dz² is −0.04, with z along the axis of Vzz. These counts move charge from anions to cations, so they compare only between sites with like neighbours, and to about 0.03 electron. A positive imbalance makes Vzz more positive, but uneven p orbitals, which aren't counted, often outweigh it.", "The isomer shift is against a source in Pt, from the density at the nucleus by a straight line that is fitted to the measured shifts of 12 sites. It misses those by nearly a fifth of their range, so the shift isn't given as a value."]}, "run_times": {"this_property": ["r²SCAN+rVV10 single point with electric field gradients (10 atoms, 1,152 k-points): 73 s on 16 vCPUs (Intel Xeon).", "r²SCAN+rVV10 single point with electric field gradients on a coarser k-mesh as a check (10 atoms, 675 k-points): 62 s on 16 vCPUs (Intel Xeon).", "r²SCAN+rVV10 single point (10 atoms, 288 k-points): 25 s on 16 vCPUs (AMD EPYC).", "Together these used 43 vCPU-minutes."]}}